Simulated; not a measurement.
{"formula": "Cd3MnS4", "space_group": "P-43m", "property": "effective masses", "method": {"name": "r²SCAN+rVV10 without spin–orbit coupling or phonons, as the bare bands' conductivity masses, averaged over each edge's carriers at 300 K", "program": "The DFT code and BoltzTraP2 26.3.1", "known_error": "We have no test on magnets, whose masses depend strongly on the functional."}, "notes": ["The distance to the next band is the least at one k-point, among the states within 0.1 eV of the edge.", "The masses are averaged over magnetic domains.", "The moments are held in their order, which a real crystal may have lost at 300 K. Another order, even of nearly the same energy, can halve or double a heavy mass.", "The remaining notes are on the crystal's structure and ground state.", "Without a U, the gap in r²SCAN+rVV10 of a compound with moments on an open d shell can be several times too narrow.", "r²SCAN+rVV10 can choose the wrong magnetic order, or give one to a crystal that really has none."], "values": {"electron_mass_mₑ": 0.22, "electron_density_of_states_mass_mₑ": 0.22, "effective_density_of_conduction_states_at_300_K_per_cm3": 2.5e+18, "distance_to_the_next_conduction_band_of_its_spin_eV": 1.14, "hole_mass_mₑ": 0.88, "hole_density_of_states_mass_mₑ": 3.4, "effective_density_of_valence_states_at_300_K_per_cm3": 1.6e+20, "distance_to_the_next_valence_band_of_its_spin_eV": 0.0}, "structure": {"cell": {"a": 5.778}, "sites": [["Cd", "3c", 0, 0.5, 0.5], ["Mn", "1a", 0, 0, 0], ["S", "4e", 0.2413, 0.2413, 0.2413]], "relaxed_in": "r²SCAN+rVV10", "starting_structure": "a calculated one, made by putting other elements into a structure from the Materials Project or the Crystallography Open Database and relaxing it with the learned potential PET-OMat"}, "ground_state": {"method": "r²SCAN+rVV10", "program": "dft", "energy_above_hull_meV_per_atom": 13, "magnetic_order": "antiferromagnetic"}, "notes_on_the_results": {"notes": ["The magnetic cell is twice as large as the crystal's primitive cell. That folds the bands, so the next band can be the same one, brought from another wavevector."]}, "run_times": {"this_property": ["r²SCAN+rVV10 single point with band energies, 6 runs (16 atoms, 128 k-points, spin-polarised): from 11 s (bands at 24 k-points) to 94 s (bands at 320 k-points) on 16 vCPUs, summing to 6.8 min.", "BoltzTraP2, band interpolation and Boltzmann transport (16 atoms, 8 bands, 523 irreducible k-points): 18 s on 4 vCPUs (AMD EPYC).", "Together these used 1.8 vCPU-hours."]}}